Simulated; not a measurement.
{"formula": "Mn5Fe", "space_group": "Cmmm", "property": "Raman spectrum", "method": {"name": "harmonic modes at Γ, from force constants by displacements in r²SCAN", "program": "The DFT code, with our own scripts for the modes and their symmetries", "known_error": "In our tests on 8 metals, half of 23 measured Raman lines were met within 2.1%, but three were 13 to 15% off."}, "notes": ["The lines' areas aren't calculated.", "The magnetic order has less symmetry than the atoms, and the modes are averaged over its domains, so any splitting that it causes is left out.", "Scattering by magnons is left out.", "The k-points can move a metal's low modes far: in our tests a denser mesh raised one by half in one metal, and made a large imaginary one real in another.", "The remaining notes are on the crystal's structure and ground state.", "r²SCAN puts the magnetic metals Cr, Fe and Co too low in energy beside many of their compounds, so one that has been made can seem unstable, most of all where that element is among its competing phases.", "r²SCAN can give a metal moments that are too large, or that the real one lacks, and can choose the wrong order.", "r²SCAN's large moments on Mn made several metals' volumes over 5% too large in our tests."], "caution": "Some of these results are doubtful; see the notes after them.", "values": {"lines_allowed_by_symmetry": 6, "strongest_line_cm-1": null, "strongest_line_percent_of_area": null, "strongest_line_efficiency_1e-9_per_cm_per_sr": null, "total_efficiency_1e-9_per_cm_per_sr": null, "lines": [{"frequency_cm-1": 126, "symmetry": "B3g", "kinetic_energy_and_motion": "Mn 100%"}, {"frequency_cm-1": 162, "symmetry": "B1g", "kinetic_energy_and_motion": "Mn 100%"}, {"frequency_cm-1": 198, "symmetry": "Ag", "kinetic_energy_and_motion": "Mn 100%"}, {"frequency_cm-1": 227, "symmetry": "Ag", "kinetic_energy_and_motion": "Mn 100%"}, {"frequency_cm-1": 242, "symmetry": "B1g", "kinetic_energy_and_motion": "Mn 100%"}, {"frequency_cm-1": 252, "symmetry": "B3g", "kinetic_energy_and_motion": "Mn 100%"}], "optical_modes_by_where_symmetry_allows_them": {"Raman": "2Ag + 2B1g + 2B3g", "infrared": "3B1u + 3B2u + 3B3u"}}, "structure": {"cell": {"a": 3.213, "b": 12.061, "c": 4.183}, "sites": [["Mn", "2a", 0, 0, 0], ["Mn", "4i", 0, 0.3357, 0], ["Mn", "4j", 0, 0.1633, 0.5], ["Fe", "2c", 0.5, 0, 0.5]], "relaxed_in": "r²SCAN", "starting_structure": "a calculated one from the Alexandria database"}, "ground_state": {"method": "r²SCAN", "program": "dft", "energy_above_hull_meV_per_atom": 35, "magnetic_order": "antiferromagnetic"}, "notes_on_the_results": {"notes": ["In r²SCAN the crystal has no gap, so any laser would be in resonance.", "A separate calculation of its harmonic spectrum, by frozen waves, found no imaginary mode at its own wavevectors.", "The remaining notes are on the crystal's structure and ground state.", "The crystal's relaxation moved far from the starting structure.", "In its magnetic order, a distortion shifts atoms by up to 0.04 Å, which is averaged out in the structure that is given."]}, "run_times": {"this_property": ["r²SCAN finite-difference Γ-point phonons with their ground state (12 atoms, 576 k-points, spin-polarised): 75 min on 16 vCPUs (Intel Xeon)."]}}